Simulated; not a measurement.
{"material": "I-4 Ni₃P(110) on Fm-3m Cu(111)", "family": "joints between two conductors", "design": {"substrate": "Cu", "film": "Ni3P", "fit": 1}, "method": "One abrupt interface between two stoichiometric slabs in vacuum, at 0 K, with the film strained to the substrate. Indices are on the axes of each space group's standard setting. Each crystal was relaxed beforehand in r²SCAN+rVV10 in VASP. The learned potential PET-MAD ranked its faces and endings, and with D3 chose the arrangement, and but for magnetic metals and some other magnets set the film's thinning and inner displacements and each slab's far face, which DFT holds as they are. r²SCAN+rVV10 in our DFT code (PAW, 480 eV, dipole correction) relaxed up to 6 Å on each side of the interface, and the same atoms of each slab alone, for up to three pairs of endings. The values are those of the pair with the highest work of separation less the cost of its two cuts, which is the potential's less what the bare slabs gain in DFT.", "check_against_measurements": {"summary": "The works were compared with published values for 30 pairs. The 6 pairs of solid elements, whose values rest on estimated surface energies, were 0.27 J/m² off (root mean square), but the 24 of a metal on a carbide, nitride or boride, mostly measured as liquid drops and then raised by 28% (the median by which the solid metals' calculated surface energies exceed their liquids' measured surface tensions), were 1.3 J/m² too high on average, and their differences hardly beat predicting none (1.15 against 1.26 J/m²). The work functions of 41 faces, nearly all of elements, were 0.31 eV off, and 0.11 eV too low on average. Works between other compounds, and the distance, are unchecked. About a fifth of the library was added after this comparison: most of its magnets, ordered alloys and semimetals, every crystal of over 24 atoms, and those with Pr, Nd or a noble gas.", "properties": {"work of separation": {"bar": "missed, with an error in a change of 1.18 J/m², against a bar of 0.45 and 1.44 for predicting no change", "least_change_taken_as_resolved": "1.45 J/m²"}, "contact potential": {"bar": "missed, with an error in a change of 0.41 eV, against a bar of 0.30 and 0.82 for predicting no change", "least_change_taken_as_resolved": "0.45 eV"}}}, "warnings": ["Nothing tests how far the two crystals would react in time, or whether this interface could be grown. Other faces, endings or oxygen contents can give very different values."], "substrate": {"formula": "Cu", "space_group": "Fm-3m", "lattice_lengths_A": [3.569, 3.569, 3.569], "face": "(111)", "cells_in_the_ending": 1, "outer_planes_before_relaxing": "Cu, Cu at 2.1 Å", "bare_work_function_eV": 4.97}, "film": {"formula": "Ni3P", "space_group": "I-4", "lattice_lengths_A": [8.844, 8.844, 4.317], "face": "(110)", "cells_in_the_ending": 1, "outer_planes_before_relaxing": "Ni₂, NiP at 0.4 Å, P at 1.0 Å, Ni at 1.3 Å", "on_the_relaxed_bare_face": "each element's outermost atom lies at a depth of 0.0 Å for Ni and 0.1 Å for P", "note": "The lattice lengths are the unstrained crystal's, and the bare levels the strained film's.", "bare_work_function_eV": 4.89}, "fit": "1 cell of Ni₃P(110) on 5 of Cu(111), with [001] along [1-21], in 27.6 Å² and 62 atoms; the film is strained by +1.3% and +0.9% in the plane and −0.8% along its normal", "values": {"work_of_separation_J_per_m2": 3.01, "shortest_distance_across_A": 2.4, "contact_potential_eV": -0.07}, "standard_errors": {}, "definitions": {"work_of_separation_J_per_m2": "The energy to part the interface into two relaxed slabs, with the film still strained.", "shortest_distance_across_A": "The shortest distance between an atom of the substrate and one of the film.", "contact_potential_eV": "The film's work function less the substrate's, on the bare faces that join."}, "search": ["the learned potential PET-MAD, with D3's dispersion, relaxed 32 placings, and has a work of separation of 3.37 J/m² for this one", "Ni₃P ends, before relaxing and in one cell of its face, in Ni₂, NiP at 0.4 Å, P at 1.0 Å, Ni at 1.3 Å"], "other_endings": [], "bonding": "shortest distance across 2.40 Å (Ni–Cu, the film's atom first); contacts within 1.17 times their covalent radii and 0.7 Å of both atoms' shortest: Ni–Cu 39.9 per nm² at 2.40–2.85 Å, P–Cu 10.9 per nm² at 2.47–2.72 Å", "structure": {"cell_A": [[0.0, 4.372, 0.0], [-6.31, -2.186, 0.0], [0.0, 0.0, 35.84]], "symbols": "Cu Cu Cu Cu Cu Cu Cu Cu Cu Cu Cu Cu Cu Cu Cu Cu Cu Cu Cu Cu Cu Cu Cu Cu Cu Cu Cu Cu Cu Cu Ni Ni P Ni P Ni Ni Ni Ni Ni Ni P Ni P Ni Ni Ni Ni P Ni P Ni Ni Ni Ni Ni Ni P Ni P Ni Ni", "substrate_atoms": 30, "positions_from_the_learned_potential_A": [[-3.79, 0.72, 6.54], [-5.05, 1.45, 8.56], [-5.04, 0.0, 10.6], [-3.78, 0.73, 12.65], [-5.02, 1.47, 14.69], [-5.06, -0.01, 16.64], [-1.26, 0.72, 6.54], [-2.52, 1.45, 8.56], [-2.52, 0.0, 10.6], [-1.26, 0.74, 12.62], [-2.53, 1.48, 14.7], [-2.54, -0.04, 16.61], [-2.52, 2.91, 6.54], [-3.79, -0.73, 8.56], [-3.78, 2.19, 10.6], [-2.52, 2.92, 12.63], [-3.79, -0.76, 14.68], [-3.78, 2.09, 17.04], [-5.05, -1.46, 6.54], [-0.0, 1.45, 8.56], [-6.3, -2.18, 10.6], [-5.04, -1.46, 12.63], [-0.01, 1.47, 14.64], [-6.28, -2.16, 16.67], [-6.31, 0.72, 6.54], [-1.26, 3.64, 8.56], [-1.26, 2.19, 10.6], [-6.3, 0.74, 12.62], [-1.24, 3.65, 14.63], [-1.24, 2.22, 16.69], [-5.82, -1.49, 29.3], [-3.39, 1.88, 29.27], [-5.18, 0.71, 29.14], [-1.07, 2.98, 29.05], [-1.62, 0.78, 28.75], [-3.46, -0.38, 28.28], [-6.03, -0.26, 27.27], [-4.75, 1.95, 27.2], [-2.34, 1.93, 26.92], [-1.11, -0.25, 26.79], [-3.76, -0.31, 25.89], [-5.66, 0.92, 25.56], [-6.05, -1.28, 25.0], [-2.05, 0.74, 25.04], [-3.87, 1.94, 24.68], [-1.44, 2.9, 24.62], [-5.66, 0.72, 23.32], [-3.25, -0.26, 23.32], [-5.06, -1.44, 22.93], [-1.07, 0.92, 22.96], [-1.46, 3.11, 22.41], [-3.34, 1.89, 22.09], [-6.03, 1.94, 21.17], [-4.78, -0.23, 21.08], [-2.37, -0.19, 20.77], [-1.07, 1.96, 20.65], [-3.78, 1.88, 19.72], [-5.61, -1.3, 19.31], [-6.13, 0.88, 18.78], [-2.05, 2.93, 18.87], [-3.84, -0.23, 18.68], [-1.4, 0.72, 18.63]], "relaxed_positions_A": [[-3.79, 0.72, 6.54], [-5.05, 1.45, 8.56], [-5.04, 0.0, 10.6], [-3.79, 0.73, 12.67], [-5.03, 1.48, 14.71], [-5.06, -0.0, 16.67], [-1.26, 0.72, 6.54], [-2.52, 1.45, 8.56], [-2.52, 0.0, 10.6], [-1.27, 0.74, 12.64], [-2.53, 1.48, 14.73], [-2.54, -0.04, 16.65], [-2.52, 2.91, 6.54], [-3.79, -0.73, 8.56], [-3.78, 2.19, 10.6], [-2.53, 2.92, 12.64], [-3.79, -0.76, 14.71], [-3.77, 2.09, 17.07], [-5.05, -1.46, 6.54], [-0.0, 1.45, 8.56], [-6.3, -2.18, 10.6], [-5.05, -1.45, 12.64], [-0.01, 1.47, 14.66], [-6.28, -2.15, 16.7], [-6.31, 0.72, 6.54], [-1.26, 3.64, 8.56], [-1.26, 2.19, 10.6], [-6.3, 0.74, 12.64], [-1.25, 3.66, 14.66], [-1.24, 2.23, 16.71], [-5.81, -1.48, 29.37], [-3.38, 1.89, 29.34], [-5.18, 0.73, 29.21], [-1.06, 2.99, 29.12], [-1.61, 0.79, 28.82], [-3.45, -0.36, 28.35], [-6.02, -0.25, 27.34], [-4.75, 1.97, 27.27], [-2.33, 1.95, 26.99], [-1.1, -0.23, 26.86], [-3.76, -0.29, 25.96], [-5.65, 0.93, 25.63], [-6.05, -1.27, 25.07], [-2.04, 0.76, 25.11], [-3.87, 1.95, 24.76], [-1.44, 2.91, 24.69], [-5.65, 0.73, 23.38], [-3.23, -0.25, 23.38], [-5.06, -1.43, 22.99], [-1.06, 0.92, 23.02], [-1.46, 3.1, 22.46], [-3.35, 1.88, 22.14], [-6.02, 1.94, 21.23], [-4.76, -0.22, 21.14], [-2.36, -0.19, 20.82], [-1.07, 1.95, 20.7], [-3.79, 1.88, 19.78], [-5.63, -1.31, 19.37], [-6.13, 0.88, 18.81], [-2.05, 2.94, 18.93], [-3.84, -0.23, 18.72], [-1.4, 0.75, 18.65]], "largest_force_eV_per_A": 0.01}, "run_times": ["structure search with the learned potential PET-MAD and D3 (62 atoms): 106 s on 16 vCPUs (AMD EPYC).", "r²SCAN+rVV10 relaxation of a slab in our DFT code, 3 runs (30 to 62 atoms): 36 to 187 s each on 16 vCPUs (AMD EPYC, Intel Xeon).", "r²SCAN+rVV10 single point of a slab in our DFT code, 3 runs (30 to 62 atoms): 34 to 190 s each on 16 vCPUs (AMD EPYC, Intel Xeon)."]}